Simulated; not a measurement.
{"formula": "CeFeBr6", "space_group": "P-31m", "property": "relaxed structure and formation energy", "method": {"name": "r²SCAN+U+rVV10 (U = 2.5 eV on Fe)", "program": "dft", "known_error": "On oxides and halides with a U in our tests, it missed measured formation enthalpies by 0.03 eV per atom and volumes by 2% on average."}, "notes": ["A learned potential took the relaxation's first steps, and DFT finished it. No distortion of lower symmetry was looked for, except any that an order of spins or orbitals brings, so the crystal may be unstable against one.", "The hull is built from a list of measured and predicted phases of these elements, in the same method. Most of those were relaxed by a learned potential and then loosely by DFT, which in a few left the potential's cell as it was.", "The energies of the metals with a U, and of O₂, F₂ and Cl₂, each have a shift that is fitted to measured formation enthalpies.", "The formation energy is relative to fcc Ce, Fe's fitted energy and solid Br₂.", "r²SCAN leaves the 4f electron of trivalent Ce at the Fermi level, which can make an insulator a metal. A partly filled 4f shell has several states in r²SCAN, and a calculation can end in one that is up to 0.1 eV per atom above the lowest.", "Its gap is called direct or indirect in the zone of the magnetic cell, which is twice as large as the crystal's primitive cell and folds its bands.", "In our tests on five chlorides and bromides, the gap in r²SCAN with a U was up to 1.5 eV too narrow.", "r²SCAN+U+rVV10 can choose the wrong magnetic order, or give one to a crystal that really has none."], "caution": "Some of these results are doubtful; see the notes after them.", "values": {"formation_energy_eV_per_atom": -1.379, "energy_above_hull_meV_per_atom": 43, "band_gap_eV": 1.19, "gap_is_direct": true, "least_direct_gap_eV": 1.19, "density_g_per_cm3": 4.41, "volume_Å3_per_atom": 31.78, "magnetic_order": "antiferromagnetic", "kind_of_order_is_decided_in_this_method": true, "net_moment_μB_per_formula_unit": 0.0, "dimensions_of_bonding": 1, "is_polar": false, "nearest_neighbours_Å": {"Fe–Br": 2.63, "Ce–Br": 2.79}, "neighbours": {"Ce": "6 Br at 2.79 Å and 2 Fe at 3.31 Å [CeBr₆ octahedron, angles 84 to 96°]", "Fe": "6 Br at 2.63 Å and 2 Ce at 3.31 Å [FeBr₆ octahedron]", "Br": "1 Fe at 2.63 Å and 1 Ce at 2.79 Å"}, "lowest_mixture_of_other_formulas": [{"formula": "CeBr3", "space_group": "P6_3/m", "share_of_atoms": 0.5, "formation_energy_eV_per_atom": -2.185, "structure_is_from": "the Materials Project"}, {"formula": "FeBr3", "space_group": "R-3", "share_of_atoms": 0.5, "formation_energy_eV_per_atom": -0.658, "structure_is_from": "the Materials Project"}], "energy_above_that_mixture_meV_per_atom": 43}, "structure": {"cell": {"a": 6.662, "c": 6.614}, "sites": [["Ce", "1a", 0, 0, 0], ["Fe", "1b", 0, 0, 0.5], ["Br", "6k", 0.322, 0, 0.2689]], "relaxed_in": "r²SCAN+U+rVV10 (U = 2.5 eV on Fe)", "before_relaxation": {"source": "a calculated one from the Alexandria database", "space_group": "C2/m", "cell": {"a": 7.264, "b": 12.467, "c": 6.651, "beta": 91.16}, "sites": [["Ce", "2a", 0, 0, 0], ["Fe", "2c", 0, 0, 0.5], ["Br", "4i", 0.2949, 0, 0.2812], ["Br", "8j", 0.1476, 0.1488, 0.7282]]}}, "notes_on_the_results": {"notes": ["The crystal's relaxation began in space group C2/m with 8 atoms in the primitive cell, and ended within 0.03 Å of the higher symmetry of space group P-31m.", "Through its 6 Br, Ce shares faces with 2 Fe. Through its 6 Br, Fe shares faces with 2 Ce.", "The strongest bonds, judged by their lengths, form chains, and the shortest contact between those is Br–Br at 3.87 Å.", "No other structure of this formula was found to lie lower.", "Occupations of the d shells' natural orbitals, out of 1 for each spin, with U = 2.5 eV on Fe: Fe, majority 1.00 × 4, 0.99 and minority 0.92, 0.15 × 2, 0.03 × 2.", "The electrons with a U may settle in several states, and this is the lowest that a search found in this cell.", "Its Ce comes out tetravalent, with no moment, which is doubtful in a compound without N, O, F or Cl: in our tests Ce was trivalent in all 30 such compounds that had a gap and a measured structure, though most of their formulas ask for that. So the real crystal, if it exists, may have moments on Ce, and then a narrower gap or none, whatever the method's usual error."]}, "run_times": {"relaxation_and_ground_state": ["The learned potential PET-OMat, first guess at the structure, which DFT may not use (8 atoms): 11 s on 4 vCPUs (AMD EPYC).", "r²SCAN+U+rVV10 single point, 10 runs: from 43 s (8 atoms, 3×3×3 k-mesh, spin-polarised, light settings) to 80 s (8 atoms, 36 k-points, spin-polarised) on 4 vCPUs (Intel Xeon), summing to 9.8 min.", "r²SCAN+U+rVV10 single point, 7 runs (16 atoms, spin-polarised, light settings): from 19 s (18 k-points) to 33 s (32 k-points) on 16 vCPUs, summing to 2.9 min.", "r²SCAN+U+rVV10 search for the lowest filling of the orbitals, 2 runs (spin-polarised, light settings): 41 s (8 atoms, 8 k-points) and 67 s (16 atoms, 9 k-points) on 4 vCPUs (Intel Xeon).", "r²SCAN+U+rVV10 relaxation, 7 runs (spin-polarised): from 40 s (8 atoms, 32 k-points, 2 steps) to 4.2 min (8 atoms, 36 k-points, 14 steps) on 16 vCPUs (Intel Xeon), summing to 14 min.", "r²SCAN+U+rVV10 single point with band energies, 2 runs (16 atoms, 96 k-points, spin-polarised): 89 s (bands at 93 k-points) and 1.7 min (bands at 77 k-points) on 16 vCPUs (Intel Xeon).", "Together these used 6.1 vCPU-hours."]}}